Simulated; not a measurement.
{"material": "amorphous SiO₂/largely crystalline HfO₂ with an oxide layer of 75% Ti and 25% Ta", "family": "dipole layers between amorphous silica and largely crystalline hafnia", "design": {"dopant": "Ti", "codopant": "Ta", "share": 25}, "added_cations_1e14_per_cm2": {"Ta": 1.81, "Ti": 5.44}, "method": "Learned potentials made this structure. NEP89 quenched the two films, and PET-MAD relaxed them, and then, with every mass set to 25 u, melted the middle of the stack at 5000 K, held it at 3200 K for 4.5 ps, cooled it to 1400 K in 9 ps and then to 100 K, and relaxed it. r²SCAN at 500 eV (PAW, Γ point, dipole correction) then relaxed it for up to 12 steps, towards 0.12 eV/Å. Atoms tagged 0 stayed where the potentials put them, and those tagged 2 moved as one body. The undoped stacks' and crystalline oxides' values were calculated beforehand in the DFT code, with the same PAW files. A threshold shift is the vacuum step of a blank, which is the same stack with a layer of HfO₂, less this stack's.", "check_against_measurements": "This method missed its check: for six elements, differences between mean shifts were 0.32 V off, where 0.25 was allowed and predicting no change gives 0.44. That supports a large change's direction, and not its size. The other quantities are unchecked. Measured with Ti alone, in other stacks: about +0.25 V for 1 nm of its oxide (Maeng et al., Applied Physics Letters 96, 082905, 2010).", "limits": "There is no silicon channel, gate metal or fixed charge, and the layer was put at the interface by hand. The potentials have no explicit long-range electrostatics. PET-MAD's energies favour large dipoles more than r²SCAN's do, so it probably exaggerates differences between layers. The slab's free faces can set its gap. The melt's height is fixed by an assumed volume for each oxide, which the added thickness mostly repeats.", "note": "This is one small glass. Its step scatters from glass to glass by 0.6 to 1.2 V, depending on the layer, so only the mean of many is a prediction. A state's shares are as the DFT code divides it among the atoms, and another division would give other shares.", "zero_of_the_shifts": "The blank only adds HfO₂ to HfO₂, which should shift nothing, yet its vacuum step lies 0.26 ± 0.05 V from that of the stack with no layer, for an unknown cause. So the zero of these shifts is unsure by about that much, and those from the blank were mostly more negative than the measured ones.", "threshold_shift_of_all_cells_V": {"mean": -0.002, "standard_error": 0.066, "cells": 128, "mean_from_the_stack_with_no_layer": 0.263}, "r2SCAN": {"vacuum_step_hafnia_less_silica_eV": -1.822, "slab_gap_eV": 3.077, "highest_filled_state_shares": {"O": 0.94, "Si": 0.01, "Hf": 0.02, "Ti": 0.03, "Ta": 0.0}, "lowest_empty_state_shares": {"O": 0.2, "Si": 0.0, "Hf": 0.04, "Ti": 0.76, "Ta": 0.0}, "threshold_shift_V": -0.003, "largest_force_left_eV_per_angstrom": 0.079, "dopants": {"Ta": {"effective_coordination_number": 4.36, "oxygen_bond_angstrom": 1.893, "share_of_its_oxygens_on_Si": 0.11, "share_of_its_oxygens_on_Hf": 0.44}, "Ti": {"effective_coordination_number": 4.12, "oxygen_bond_angstrom": 1.832, "share_of_its_oxygens_on_Si": 0.36, "share_of_its_oxygens_on_Hf": 0.32}}, "Si_O_Si_bridges": 43, "oxygens_on_one_Si": 10, "O_O_bonds": 0}, "structure_from_the_learned_potentials": {"cell_angstrom": [10.5, 10.5, 29.0], "elements": "O Si O O O O O O Si Si O O O Si O O O Si O O Si O O O Si Si O Si Si Si Si O O O O O O Si Si O Si O Si O O O O O Si Si O O O Si O O O Si O O Si O Si O O Si Si O O O O O Hf O O O Hf O O O O O O O O O Hf O Hf O O O O O O O Hf O O O O O Hf O Hf O O O Hf O Hf Hf Hf O O O Hf O Hf Hf O O O Hf Hf O Hf O Hf O O Hf O O O Hf O Hf Hf Hf O Hf O O Ti Ta O O O O Ti O O O O O O O O Ti Ti O Ti O Ta Ti O O O", "tags": "1100001100011111010100011011000110001000100101011100010010010101011010002121112222112222121221221112211112122222121211112112212221221111121221111111111111111111111111111", "positions_angstrom": [[9.606, 3.765, 11.976], [0.766, 1.152, 9.225], [7.84, 9.416, 5.648], [8.157, 5.403, 7.437], [1.144, 0.239, 5.894], [3.814, 4.537, 5.635], [6.515, 8.996, 10.501], [6.76, 0.882, 9.663], [5.002, 1.686, 6.17], [2.759, 5.348, 6.598], [5.724, 2.92, 5.424], [3.58, 1.484, 11.468], [4.32, 10.222, 9.628], [3.218, 0.089, 10.76], [3.857, 4.104, 11.881], [5.728, 8.29, 12.923], [7.448, 3.324, 8.945], [9.14, 5.218, 11.495], [1.737, 1.59, 8.017], [3.246, 9.496, 11.939], [8.158, 5.497, 5.809], [0.932, 2.723, 5.696], [3.029, 6.828, 6.016], [9.002, 5.091, 9.862], [9.786, 8.049, 11.662], [9.995, 9.21, 8.7], [9.818, 8.592, 10.148], [0.145, 2.623, 11.631], [6.322, 9.556, 6.214], [4.019, 7.942, 6.632], [8.679, 4.283, 8.487], [5.169, 5.652, 10.068], [10.155, 6.485, 11.664], [1.177, 5.092, 6.496], [6.14, 9.698, 7.832], [0.122, 8.522, 5.652], [10.099, 1.201, 12.204], [4.744, 5.787, 8.494], [5.435, 4.437, 5.879], [9.903, 0.354, 8.75], [4.613, 5.56, 11.648], [5.652, 0.36, 5.553], [0.051, 3.935, 6.274], [5.669, 2.336, 12.826], [9.838, 3.474, 7.669], [5.281, 2.925, 10.183], [8.956, 8.503, 7.688], [1.699, 0.214, 10.197], [6.081, 1.065, 13.786], [6.242, 2.29, 9.066], [4.578, 7.365, 8.068], [5.369, 8.294, 5.8], [9.338, 4.465, 5.32], [6.872, 9.078, 12.101], [8.583, 6.984, 5.409], [2.973, 9.179, 6.541], [0.307, 2.461, 10.034], [1.333, 9.26, 6.498], [5.412, 1.902, 7.715], [1.529, 3.045, 12.296], [9.041, 8.372, 6.066], [6.816, 0.064, 12.731], [1.845, 1.586, 6.397], [8.334, 8.418, 12.297], [5.596, 4.886, 7.441], [4.629, 2.677, 11.633], [5.925, 10.019, 9.394], [3.397, 1.702, 5.987], [0.38, 8.828, 12.563], [3.217, 5.222, 8.18], [0.969, 8.95, 8.055], [6.674, 5.241, 5.18], [6.486, 7.8, 23.394], [7.425, 6.29, 15.725], [10.442, 6.061, 23.767], [9.249, 6.07, 20.211], [0.401, 3.586, 16.654], [9.684, 2.509, 20.01], [2.384, 9.558, 23.814], [5.189, 9.549, 23.763], [2.703, 4.302, 21.99], [10.483, 4.313, 21.804], [3.69, 7.775, 18.299], [4.069, 9.598, 20.13], [2.385, 6.052, 23.808], [7.958, 0.803, 22.003], [6.484, 0.801, 23.39], [7.63, 9.554, 23.82], [5.617, 4.299, 19.626], [10.489, 0.804, 21.807], [9.847, 10.444, 17.799], [10.434, 2.565, 23.758], [2.708, 0.802, 21.999], [1.233, 9.137, 19.26], [5.239, 7.794, 21.805], [7.961, 7.807, 22.009], [2.929, 9.798, 18.452], [1.337, 3.718, 18.571], [7.07, 0.888, 18.003], [5.232, 4.299, 21.798], [2.378, 2.557, 23.809], [2.26, 5.952, 16.798], [5.661, 0.962, 19.691], [9.267, 7.792, 18.032], [10.335, 4.449, 19.653], [10.491, 7.818, 21.814], [4.086, 6.081, 20.155], [7.955, 4.308, 21.997], [3.823, 6.052, 22.281], [7.626, 2.554, 23.809], [9.073, 6.057, 22.293], [1.235, 4.306, 23.387], [5.369, 7.795, 19.638], [5.238, 0.796, 21.802], [2.587, 10.162, 16.489], [5.188, 6.045, 23.759], [7.816, 9.514, 18.317], [6.622, 2.641, 20.006], [10.418, 7.723, 19.69], [7.746, 6.094, 17.653], [5.184, 2.552, 23.756], [3.347, 2.879, 14.548], [4.001, 4.407, 18.266], [1.241, 7.807, 23.397], [1.235, 0.806, 23.392], [6.59, 6.054, 19.54], [3.824, 9.553, 22.286], [7.63, 6.05, 23.818], [9.068, 2.558, 22.284], [2.076, 2.254, 16.612], [10.44, 9.565, 23.778], [3.819, 2.553, 22.279], [4.074, 2.56, 20.178], [6.541, 9.584, 19.888], [9.239, 9.545, 20.134], [7.444, 2.529, 16.555], [1.291, 6.175, 19.478], [6.481, 4.302, 23.386], [10.49, 0.666, 19.638], [9.077, 9.558, 22.298], [2.709, 7.805, 22.002], [3.023, 2.58, 18.436], [1.858, 1.046, 19.184], [6.844, 4.181, 17.757], [3.931, 8.151, 12.903], [3.048, 1.053, 15.233], [3.253, 8.108, 14.607], [0.431, 7.832, 15.61], [4.686, 0.479, 14.479], [9.371, 2.43, 16.634], [2.027, 6.941, 15.25], [7.139, 3.824, 14.959], [6.993, 1.302, 15.067], [2.192, 5.796, 13.901], [9.6, 4.913, 17.778], [6.594, 7.92, 17.979], [0.702, 3.901, 14.788], [8.097, 9.193, 16.203], [3.577, 6.791, 11.758], [7.006, 5.359, 14.131], [2.165, 3.96, 13.707], [1.958, 0.577, 13.846], [0.362, 10.486, 13.257], [10.051, 10.49, 14.851], [9.877, 9.282, 16.254], [2.923, 6.043, 18.538], [4.293, 0.969, 18.103], [5.505, 5.592, 13.007], [8.013, 5.536, 12.594]]}, "structure_after_r2SCAN": {"cell_angstrom": [10.5, 10.5, 29.0], "elements": "O Si O O O O O O Si Si O O O Si O O O Si O O Si O O O Si Si O Si Si Si Si O O O O O O Si Si O Si O Si O O O O O Si Si O O O Si O O O Si O O Si O Si O O Si Si O O O O O Hf O O O Hf O O O O O O O O O Hf O Hf O O O O O O O Hf O O O O O Hf O Hf O O O Hf O Hf Hf Hf O O O Hf O Hf Hf O O O Hf Hf O Hf O Hf O O Hf O O O Hf O Hf Hf Hf O Hf O O Ti Ta O O O O Ti O O O O O O O O Ti Ti O Ti O Ta Ti O O O", "tags": "1100001100011111010100011011000110001000100101011100010010010101011010002121112222112222121221221112211112122222121211112112212221221111121221111111111111111111111111111", "positions_angstrom": [[9.424, 3.791, 11.944], [0.735, 1.186, 9.208], [7.84, 9.416, 5.648], [8.157, 5.403, 7.437], [1.144, 0.239, 5.894], [3.814, 4.537, 5.635], [6.444, 8.984, 10.472], [6.701, 0.895, 9.69], [5.002, 1.686, 6.17], [2.759, 5.348, 6.598], [5.724, 2.92, 5.424], [3.501, 1.525, 11.373], [4.262, 10.242, 9.566], [3.172, 0.104, 10.711], [3.699, 4.145, 11.737], [5.726, 8.229, 12.892], [7.448, 3.324, 8.945], [9.024, 5.258, 11.435], [1.737, 1.59, 8.017], [3.277, 9.524, 11.898], [8.158, 5.497, 5.809], [0.932, 2.723, 5.696], [3.029, 6.828, 6.016], [9.034, 5.137, 9.811], [9.748, 8.063, 11.648], [9.995, 9.21, 8.7], [9.793, 8.546, 10.122], [-0.042, 2.657, 11.529], [6.322, 9.556, 6.214], [4.019, 7.942, 6.632], [8.679, 4.283, 8.487], [5.187, 5.653, 10.054], [10.051, 6.486, 11.738], [1.177, 5.092, 6.496], [6.14, 9.698, 7.832], [0.122, 8.522, 5.652], [9.882, 1.216, 12.01], [4.744, 5.787, 8.494], [5.435, 4.437, 5.879], [9.903, 0.354, 8.75], [4.496, 5.588, 11.561], [5.652, 0.36, 5.553], [0.051, 3.935, 6.274], [5.55, 2.41, 12.722], [9.838, 3.474, 7.669], [5.221, 2.981, 10.102], [8.956, 8.503, 7.688], [1.628, 0.235, 10.211], [5.916, 1.112, 13.654], [6.228, 2.303, 9.057], [4.578, 7.365, 8.068], [5.369, 8.294, 5.8], [9.338, 4.465, 5.32], [6.813, 9.09, 12.063], [8.583, 6.984, 5.409], [2.973, 9.179, 6.541], [0.207, 2.516, 9.943], [1.333, 9.26, 6.498], [5.412, 1.902, 7.715], [1.369, 3.039, 12.16], [9.041, 8.372, 6.066], [6.655, 0.092, 12.634], [1.845, 1.586, 6.397], [8.324, 8.543, 12.28], [5.596, 4.886, 7.441], [4.52, 2.734, 11.521], [5.875, 10.033, 9.377], [3.397, 1.702, 5.987], [0.397, 8.831, 12.485], [3.217, 5.222, 8.18], [0.969, 8.95, 8.055], [6.674, 5.241, 5.18], [6.302, 7.911, 23.061], [7.248, 6.417, 15.497], [10.258, 6.172, 23.434], [9.048, 6.186, 19.874], [0.234, 3.716, 16.363], [9.493, 2.62, 19.686], [2.2, 9.669, 23.481], [5.005, 9.66, 23.43], [2.518, 4.413, 21.657], [10.299, 4.424, 21.471], [3.47, 7.866, 17.967], [3.877, 9.717, 19.79], [2.201, 6.163, 23.475], [7.774, 0.914, 21.67], [6.3, 0.912, 23.057], [7.446, 9.665, 23.487], [5.422, 4.405, 19.301], [10.305, 0.916, 21.474], [9.649, 10.528, 17.504], [10.25, 2.676, 23.425], [2.524, 0.914, 21.666], [1.036, 9.258, 18.98], [5.055, 7.906, 21.472], [7.777, 7.918, 21.676], [2.706, 9.899, 18.131], [1.168, 3.842, 18.287], [6.895, 0.997, 17.742], [5.048, 4.41, 21.464], [2.194, 2.668, 23.476], [2.007, 5.97, 16.493], [5.453, 1.061, 19.358], [9.085, 7.892, 17.716], [10.139, 4.561, 19.331], [10.307, 7.93, 21.481], [3.882, 6.181, 19.827], [7.771, 4.42, 21.664], [3.639, 6.163, 21.948], [7.442, 2.665, 23.476], [8.889, 6.168, 21.96], [1.051, 4.417, 23.054], [5.162, 7.908, 19.307], [5.054, 0.907, 21.469], [2.248, 10.222, 16.196], [5.004, 6.156, 23.426], [7.623, 9.624, 18.01], [6.412, 2.737, 19.695], [10.23, 7.836, 19.379], [7.569, 6.214, 17.412], [4.999, 2.664, 23.423], [3.216, 2.953, 14.354], [3.813, 4.514, 17.93], [1.056, 7.918, 23.064], [1.051, 0.917, 23.059], [6.385, 6.172, 19.261], [3.64, 9.664, 21.953], [7.446, 6.161, 23.485], [8.884, 2.669, 21.951], [1.854, 2.344, 16.327], [10.256, 9.676, 23.445], [3.635, 2.664, 21.946], [3.879, 2.659, 19.842], [6.341, 9.684, 19.576], [9.035, 9.647, 19.811], [7.329, 2.646, 16.348], [1.096, 6.296, 19.161], [6.296, 4.413, 23.052], [10.297, 0.778, 19.309], [8.893, 9.669, 21.965], [2.525, 7.916, 21.669], [2.826, 2.688, 18.115], [1.667, 1.156, 18.866], [6.661, 4.3, 17.495], [3.913, 8.129, 12.82], [2.87, 1.125, 15.014], [3.171, 8.102, 14.501], [0.228, 7.883, 15.3], [4.512, 0.511, 14.303], [9.252, 2.504, 16.411], [1.828, 6.99, 14.963], [7.155, 3.923, 14.737], [6.798, 1.396, 14.94], [2.068, 5.891, 13.588], [9.411, 5.019, 17.473], [6.403, 8.023, 17.68], [0.551, 4.044, 14.513], [7.919, 9.282, 15.885], [3.513, 6.861, 11.575], [6.869, 5.453, 13.954], [2.057, 4.044, 13.48], [1.837, 0.694, 13.575], [0.246, 10.542, 13.042], [9.916, 10.6, 14.615], [9.699, 9.343, 15.973], [2.718, 6.134, 18.217], [4.081, 1.069, 17.725], [5.265, 5.603, 12.994], [7.754, 5.637, 12.333]]}, "run_times": ["melt and quench of 2 cells with the learned potential PET-MAD, 64 runs (169 atoms): 2,321 to 8,262 s each on 4 vCPUs (AMD EPYC, Intel Xeon).", "r²SCAN relaxation, 128 runs (169 atoms): 108 to 1,834 s each on 16 vCPUs (AMD EPYC, Intel Xeon).", "HSE06 single point, 4 runs (169 atoms): 456 to 996 s each on 16 vCPUs (AMD EPYC, Intel Xeon)."]}